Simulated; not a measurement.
{"formula": "Hf2CrNi", "space_group": "P4/mmm", "property": "Bader charges", "method": {"name": "r²SCAN, with Bader's analysis of the density", "program": "our DFT code", "known_error": "In our tests on over 100 crystals, our DFT code's and VASP's mean charges of an element differed by 0.01 e in the median, and by about 0.3 e at most, in perchlorates, where our DFT code's match a calculation with all the electrons."}, "notes": ["A Bader charge is not an oxidation state: in a salt it's usually smaller, and in an alloy it also counts how the atoms share the space.", "Our own script averages the atoms' charges, and gives any maximum of the density on a bond between two like atoms of a non-metal or metalloid to those atoms.", "Electrons between the atoms, as in an electride, count as an atom's unless the density has a maximum there.", "The values leave out spin–orbit coupling.", "The remaining notes are on the crystal's structure and ground state.", "r²SCAN puts the magnetic metals Cr, Fe and Co too low in energy beside many of their compounds, so one that has been made can seem unstable, most of all where that element is among its competing phases.", "r²SCAN can give a metal moments that are too large, or that the real one lacks, and can choose the wrong order."], "values": {"mean_charges_e": {"Hf": 1.08, "Cr": -0.81, "Ni": -1.35}, "mean_basin_volumes_Å3": {"Hf": 15.3, "Cr": 17.3, "Ni": 17.6}}, "structure": {"cell": {"a": 3.167, "c": 6.531}, "sites": [["Hf", "2g", 0, 0, 0.2549], ["Cr", "1c", 0.5, 0.5, 0], ["Ni", "1d", 0.5, 0.5, 0.5]], "relaxed_in": "r²SCAN", "starting_structure": "a calculated one from the Alexandria database"}, "ground_state": {"method": "r²SCAN", "program": "our DFT code", "energy_above_hull_meV_per_atom": 120, "magnetic_order": "ferromagnetic"}, "run_times": {"this_property": ["Our DFT code, r²SCAN single point with Bader charges (4 atoms, 3,600 k-points, spin-polarised): 3.2 min on 4 vCPUs (Intel Xeon)."]}}